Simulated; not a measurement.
{"formula": "Sr2P4O12·6H2O", "space_group": "P-1", "property": "orbital make-up of the electronic states", "method": {"name": "r²SCAN, with Löwdin's projections of the states", "program": "our DFT code", "known_error": "In our tests on 61 crystals, our DFT code and VASP agreed within 0.05 eV on a centre and 1 point on a share nine times in ten, but another choice of orbitals often changes a share by 10 to 60% of itself, and typically moves a centre by 0.1 eV, or by 0.3 for an early metal's d and 0.7 for a metal's p."}, "notes": ["Our DFT code projects the states on free atoms' orbitals, made orthogonal by Löwdin's method, and our own script averages over energy, so counts and shares are approximate.", "A shell's centre is the mean energy of the middle 80% of its filled states, over all its element's atoms, and its marks are the means around their 10% and 90% points. Its count includes its share of the bonds, so a formally empty shell has one too.", "What a shell has below the lowest energy that is counted, as in the 2s bands of N, O and F, is left out, so its count can be short.", "Energies are from the valence-band top, and states are counted down to −12 eV. A shell may have gaps between its marks, so its centre is a mean and needn't be a level. Weight in a distant band can pull a mark far out, and the centre too.", "The shares of the highest filled and the lowest empty state are means over any states that are degenerate with them. Those within 0.3 eV can differ, since a flatter band nearby can outweigh that state.", "The empty d shell of Sr is projected on for the shares, and not for the counts.", "The d shell of Sr is wide enough to take in part of the neighbours' states, so its weight in the filled states can be too high.", "The remaining notes are on the crystal's structure and ground state.", "The gap in r²SCAN is typically 20 to 30% too narrow, by our tests."], "caution": "Some of these results are doubtful; see the notes after them.", "values": {"filled_shells": {"H 1s": {"electrons_per_atom": 0.4, "centre_eV": -6.05, "lower_mark_eV": -6.8, "upper_mark_eV": -3.3}, "P 3p": {"electrons_per_atom": 1.1, "centre_eV": -5.23, "lower_mark_eV": -9.5, "upper_mark_eV": -1.5}, "O 2p": {"electrons_per_atom": 5.0, "centre_eV": -2.63, "lower_mark_eV": -6.7, "upper_mark_eV": -0.4}}, "shares_within_0.3_eV_of_the_valence_band_top_percent": {"O 2p": 97, "P 3p": 1, "Sr 4d": 1, "the rest": 2}, "shares_within_0.3_eV_of_the_conduction_band_bottom_percent": {"H 1s": 21, "O 2p": 4, "the rest": 74}, "shares_of_the_highest_filled_state_percent": {"O 2p": 98, "P 3p": 1, "the rest": 2}, "shares_of_the_lowest_empty_state_percent": {"H 1s": 20, "O 2p": 2, "the rest": 77}}, "structure": {"cell": {"a": 6.617, "b": 7.335, "c": 8.576, "alpha": 102.08, "beta": 109.91, "gamma": 95.35}, "sites": [["Sr", "2i", 0.096, 0.254, 0.1912], ["H", "2i", 0.2306, 0.5108, 0.7407], ["H", "2i", 0.2517, 0.4665, 0.9129], ["H", "2i", 0.2823, 0.1442, 0.8972], ["H", "2i", 0.341, 0.3264, 0.5717], ["H", "2i", 0.3433, 0.5317, 0.5556], ["H", "2i", 0.4772, 0.2959, 0.0415], ["P", "2i", 0.2593, 0.8035, 0.2609], ["P", "2i", 0.3434, 0.9076, 0.6263], ["O", "2i", 0.1393, 0.8973, 0.1275], ["O", "2i", 0.1949, 0.9171, 0.7228], ["O", "2i", 0.2016, 0.8872, 0.4274], ["O", "2i", 0.2442, 0.4127, 0.5332], ["O", "2i", 0.2356, 0.595, 0.2239], ["O", "2i", 0.2425, 0.5714, 0.8575], ["O", "2i", 0.3177, 0.2592, 0.9896], ["O", "2i", 0.4813, 0.1192, 0.6756], ["O", "2i", 0.4946, 0.7677, 0.6385]], "relaxed_in": "r²SCAN", "starting_structure": "a calculated one from the Materials Project"}, "ground_state": {"method": "r²SCAN", "program": "our DFT code", "energy_above_hull_meV_per_atom": 25, "magnetic_order": "none"}, "notes_on_the_results": {"notes": ["The rest of the states lies in shells that aren't named, such as most elements' outer s, or in no orbital, as between the atoms. At the conduction-band bottom it is so large that the named shells are a poor description. Most metals' empty p shells aren't projected on, so their neighbours' counts and shares take in part of that weight.", "The remaining notes are on the crystal's structure and ground state.", "The crystal lies 25 meV per atom above another structure of this formula, one built by analogy with a form of CaH₆P₂O₉, in space group P-1 too but with its atoms arranged differently."]}, "run_times": {"this_property": ["Our DFT code, r²SCAN single point with density of states, 2 runs (36 atoms, 4×4×4 k-mesh, 504-point k-mesh for the density of states): 83 s to 1.7 min each on 16 vCPUs (AMD EPYC).", "Of these, the runs added for the analysis of the shells (methods run: r²SCAN) used 27 vCPU-minutes.", "Of these, the runs added for the analysis of the band edges (methods run: r²SCAN) used 22 vCPU-minutes.", "A calculation may also rest on runs that weren't added for it."]}}